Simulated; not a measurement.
{"formula": "FePt2Be", "space_group": "P4/mmm", "property": "optical response and colour of a metal", "method": {"name": "r²SCAN", "program": "dft", "known_error": "In our tests on 21 metals, its reflectance near 633 nm missed the measured one by 4 percentage points in the median, but by 19 to 28 in copper, TiN and AuAl₂, and in an earlier test by 38 in VN."}, "notes": ["The spectrum is that of independent particles, without local fields or spin–orbit coupling. The free electrons' damping isn't calculated, but taken as 0.1 eV. The transitions between bands are smeared by 0.1 eV, and their lifetimes, which would smooth peaks and dips, are left out.", "A reflectance is a flat surface's at normal incidence, and the colour is that of its mirror reflection in daylight. They and ε are means over polarisations. The film is free-standing and has that mean ε, and the sunlight is AM1.5G. The sphere is far smaller than the wavelength, and a value for a range is a mean over photon energy.", "These are the figures of the magnetic order that is given, and can change much with that order. The plasma energy and colour can be far off if the moments are false.", "The lowest plasmon is taken as the first energy at which ε₁ rises through zero with an ε₂ under 2, or under 5 if that zero is sharp. The strongest peak of energy loss can lie far higher. Over 8 eV ε₁ often grazes zero, so the plasmon can be many eV wide, and another zero could have counted. Its energy hasn't been tested against measurement.", "The remaining notes are on the crystal's structure and ground state.", "r²SCAN can give a metal moments that are too large, or that the real one lacks, and can choose the wrong order."], "structure": {"cell": {"a": 2.749, "c": 6.684}, "sites": [["Fe", "1a", 0, 0, 0], ["Pt", "2h", 0.5, 0.5, 0.2806], ["Be", "1b", 0, 0, 0.5]], "relaxed_in": "r²SCAN", "starting_structure": "a calculated one, made by putting other elements into a structure from the Materials Project or the Crystallography Open Database and relaxing it with the learned potential PET-OMat"}, "values": {"unscreened_plasma_energy_of_free_electrons_eV": 6.82, "least_unscreened_plasma_energy_over_polarisations_eV": 6.61, "polarisation_of_plasmon_and_onset": "none, as they are those of the mean ε", "lowest_plasmon_eV": 18.52, "interband_onset_eV": null, "reflectance_percent": {"450 nm": 55, "550 nm": 55, "633 nm": 56, "650 nm": 56}, "permittivity_at_633_nm": {"ε1": -0.42, "ε2": 21}, "interband_ε2": {"0.5 eV": 14, "0.75 eV": 14, "1 eV": 21, "1.25 eV": 19, "1.5 eV": 21, "2 eV": 21, "3 eV": 17, "5 eV": 7.2}, "plasmonic_quality_−ε1/ε2_at_633_nm": 0.02, "colour_CIELAB": {"L*": 79, "a*": 1, "b*": 0, "C*": 1}, "sunlight_absorbed_by_an_opaque_piece_percent": 38, "daylight_through_a_10_nm_film_percent": 21, "width_of_hyperbolic_range_eV": 0.0, "absorption_of_a_small_sphere_in_water_um2_per_um3": {"400 to 700 nm": 14, "700 to 1350 nm": 5.7}, "mean_interband_ε2_from_800_to_2500_nm": 18}, "ground_state": {"method": "r²SCAN", "program": "dft", "energy_above_hull_meV_per_atom": 0, "magnetic_order": "ferromagnetic"}, "notes_on_the_results": {"notes": ["The free electrons' plasma energy is 6.82 eV (6.6 across c and 7.2 along c). The mean ε₁ first rises through zero at 7.57 eV, but with an ε₂ of 4.2 that is too damped to count as a plasmon. With such a loss a zero counts only if its width is under a fifth of its energy, and this one's width is more than that energy. The lowest zero that is sharp, or has little loss, is the plasmon at 18.52 eV.", "Up to 8 eV, the mean ε₂ of the transitions between bands has a local peak of 21 at 1.7 eV. It is already over 1 at 0.3 eV, the lowest energy that is looked at, so no onset is given. A clear window, in which it stays under 1 just above the plasmon, is looked for only where the plasmon lies under 5 eV.", "At 633 nm, by axis, ε is 1.8 + 22i across c and −4.8 + 19i along c. Depending on the polarisation, it reflects 54% across c and 58% along c, a contrast of 4 points.", "The absorption of a small sphere of it in water has no strong, clear peak between 0.5 and 5 eV, but rises to 69 μm² per μm³ by 5 eV. The sphere's plasmon needs ε₁ near −3.5 and a small ε₂.", "From 1.44 eV to 2.15 eV, ε₁ is negative for one polarisation and positive for another, and that is the widest of several such stretches. But to count as hyperbolic it has to be larger in size than ε₂ in both, and no such range is 0.05 eV wide. Within that stretch it comes nearest at 2.00 eV, where ε is 1.9 + 23i across c and −4.6 + 18i along c."]}, "run_times": {"this_property": ["r²SCAN single point with independent-particle optics (4 atoms, 4,624 k-points, 2,312-point k-mesh for the optics, 62 bands, k·p interpolation between the k-points, spin-polarised): 2.1 min on 4 vCPUs (Intel Xeon)."]}}